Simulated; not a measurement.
{"formula": "LaPt2", "space_group": "Fd-3m", "property": "orbital make-up of the electronic states", "method": {"name": "r²SCAN, with Löwdin's projections of the states", "program": "our DFT code", "known_error": "In our tests on 61 crystals, our DFT code and VASP agreed within 0.05 eV on a centre and 1 point on a share nine times in ten, but another choice of orbitals often changes a share by 10 to 60% of itself, and typically moves a centre by 0.1 eV, or by 0.3 for an early metal's d and 0.7 for a metal's p."}, "notes": ["Our DFT code projects the states on free atoms' orbitals, made orthogonal by Löwdin's method, and our own script averages over energy, so counts and shares are approximate.", "A shell's centre is the mean energy of the middle 80% of its filled states, over all its element's atoms, and its marks are the means around their 10% and 90% points. Its count includes its share of the bonds, so a formally empty shell has one too.", "Energies are from the Fermi level, and states are counted down to −12 eV, or −17 for La 5d. A shell may have gaps between its marks, so its centre is a mean and needn't be a level. Weight in a distant band can pull a mark far out, and the centre too.", "Densities of states are of both spins, and are converged to about 5%, except beside narrow peaks and in dips. Those at the Fermi level are averaged over about 0.1 eV, so beside a steep edge they take in its tail.", "The rest of the states lies in shells that aren't named, such as most elements' outer s, or in no orbital, as between the atoms. Most metals' empty p shells aren't projected on, so their neighbours' counts and shares take in part of that weight.", "The d shell of La is wide enough to take in part of the neighbours' states, so its weight in the filled states and at the Fermi level can be too high.", "The f shell of La is empty in the free atom, so its count is mixed in from other states, and its weight in the filled states and at the Fermi level depends much on the projection.", "These states are calculated without spin–orbit coupling, which would split Pt 5d."], "values": {"filled_shells": {"La 5d": {"electrons_per_atom": 2.2, "centre_eV": -3.33, "lower_mark_eV": -6.0, "upper_mark_eV": -0.4}, "La 4f": {"electrons_per_atom": 0.2, "centre_eV": -2.56, "lower_mark_eV": -5.0, "upper_mark_eV": -0.3}, "Pt 5d": {"electrons_per_atom": 8.9, "centre_eV": -3.56, "lower_mark_eV": -5.4, "upper_mark_eV": -1.6}}, "states_at_the_fermi_level_per_eV_per_atom": 0.3, "mean_states_per_eV_per_atom_in_ranges_from_the_fermi_level": {"−1.5 to 0 eV": 0.5, "−0.3 to 0 eV": 0.57, "0 to 0.3 eV": 0.24, "0 to 1.5 eV": 0.78}, "shares_at_the_fermi_level_percent": {"La 5d": 33, "Pt 5d": 29, "La 4f": 6, "the rest": 31}, "states_at_the_fermi_level_per_eV_per_atom_of_its_element": {"La 5d": 0.3, "La 4f": 0.058, "Pt 5d": 0.13}}, "structure": {"origin_choice": 2, "cell": {"a": 7.823}, "sites": [["La", "8a", 0.125, 0.125, 0.125], ["Pt", "16d", 0.5, 0.5, 0.5]], "relaxed_in": "r²SCAN", "starting_structure": "a measured one from the Crystallography Open Database"}, "ground_state": {"method": "r²SCAN", "program": "our DFT code", "energy_above_hull_meV_per_atom": 10, "magnetic_order": "none"}, "notes_on_the_results": {"notes": ["Within 1.5 eV of the Fermi level the density of states, per eV and atom and averaged over about 0.1 eV, is highest (1.21) at +1.35 eV. Within 1.5 eV of the Fermi level it is lowest (0.22) at +0.15 eV."]}, "run_times": {"this_property": ["Our DFT code, r²SCAN single point with density of states (6 atoms, 8×8×8 k-mesh, 15×15×15 k-mesh for the density of states): 11 s on 4 vCPUs (AMD EPYC)."]}}